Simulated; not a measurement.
{"material": "amorphous B₀.₈Ba₀.₂O₁.₄ on monolayer WSe₂", "family": "amorphous insulators on monolayer channels", "design": {"channel": "WSe2", "host": "B", "guest": "Ba", "share": 0.2, "nitrogen": 0}, "what": "one periodic stack of amorphous B₀.₈Ba₀.₂O₁.₄ and monolayer WSe₂, with two interfaces", "formula": "Ba12W12B48H8O88Se24", "method": "A stack is periodic, with one perfect trigonal prismatic sheet of 12 formula units between the two faces of a film of the insulator. The film was melted and quenched alone by the learned potential PET-MAD, with every mass set to 25 u, and four hydrogens on each face, which extra anions balance (two H₂O in an oxide). Restraints kept it within 21 Å, the anions apart, and each hydrogen on an anion near its face. That potential, with D3's dispersion, laid the sheet on the film and set the stack's height. Then r²SCAN+rVV10 relaxed its atoms for up to about eight steps at Γ, and r²SCAN at one other k-point lined up the sheet and the film's middle by the potentials at their atoms. The insulator's edges are medians over 6 cells of the glass alone, which PET-MAD quenched and r²SCAN relaxed. They are from PBE0 with 1/ε∞ of exact exchange, in one snapshot of PET-MAD's zero-point and 300 K vibrations. The sheet is cut from the 2H crystal, as r²SCAN+rVV10 relaxes that. Its edges are the free sheet's in HSE06, each moved as spin–orbit coupling moves r²SCAN's. The code is our DFT code, but for the crystal, the spin–orbit shifts and the glass's ε∞, which are VASP's.", "check_against_measurements": {"summary": "This method failed its check, against 20 barriers for holes by photoemission on MoS₂ and WS₂ of one or more layers. A change of insulator was 1.31 eV off (root mean square), where 0.5 was allowed and predicting no change gives 1.28. The values were 1.0 eV off, and the worst, one each of TiO₂ and ZnO, 2.5 eV. Three changes of channel on silica were 0.95 eV off, against 0.57. Six conduction edges by internal photoemission were from 0.4 eV too low to 1.4 eV too high. These figures are from before hydrogen was tethered to the anions in the melt. The channel's gap, which the barrier for electrons subtracts, is unchecked, as are the density, the permittivity and the bonds.", "properties": {}}, "caveats": ["The barriers rest on the dipoles of the film's faces, which the potential and the assumed amount of hydrogen set, and the standard errors leave that out. The potential feels no long-range field, and nothing keeps a film unpolarised. So a stack's barriers are for the film's middle, between faces whose own can differ by 2 eV. An insulator that is grown on a sheet may meet it quite differently, and its screening of the sheet's gap isn't included.", "A stack has a gap if r²SCAN gives it over 0.3 eV at its one k-point. The others are averaged in, and the mean is unsound if they are the majority.", "By our own rule, a cell is partly crystallised if its cations' strongest Bragg peak is over half a perfect crystal's. Glassy ones have 0.15 to 0.4 of it, and some lie between.", "The hybrid's gaps of these glasses can miss those of real films by about 2 eV either way. Silica's is 9.9 eV against a measured 8.9 (Afanas'ev and Stesmans, 2000).", "The quick quench leaves defects in some films, such as molecules of water, or silicon with under four anions."], "this_stack": {"electron_barrier_ev": 3.501, "hole_barrier_ev": 3.126, "r2scan_gap_at_one_k_point_ev": 2.3}, "mean_of_all_stacks": {"electron_barrier_ev": 2.662, "hole_barrier_ev": 3.962, "percent_with_a_gap": 100.0}, "partly_crystallised": false, "strongest_bragg_peak_of_the_cations": 0.114, "closest_pair_across_without_hydrogen": {"atoms": "Se–O", "angstrom": 3.18}, "hydrogens_on_no_anion": 0, "oxygens_with_two_or_more_hydrogens": 1, "quench_ps": 15.9, "structure_from_learned_potential": {"lattice_angstrom": [[11.424, 0.0, 0.0], [-5.712, 9.894, 0.0], [0.0, 0.0, 28.49]], "sites_fractional": [["W", 0.1766, 0.6859, 0.0602], ["Se", 0.8442, 0.3529, 0.0019], ["Se", 0.8442, 0.3532, 0.1188], ["W", 0.3435, 0.0191, 0.06], ["Se", 0.0104, 0.6863, 0.0016], ["Se", 0.01, 0.686, 0.1183], ["W", 0.1769, 0.1861, 0.0598], ["Se", 0.8449, 0.8541, 0.0017], ["Se", 0.8421, 0.8515, 0.1183], ["W", 0.3437, 0.519, 0.0593], ["Se", 0.0101, 0.186, 0.0016], ["Se", 0.0106, 0.1859, 0.1186], ["W", 0.5106, 0.8527, 0.0595], ["Se", 0.1761, 0.5194, 0.0018], ["Se", 0.1783, 0.5196, 0.1185], ["W", 0.5114, 0.3531, 0.0595], ["Se", 0.1773, 0.0191, 0.0017], ["Se", 0.1766, 0.0199, 0.1181], ["W", 0.6775, 0.6857, 0.0592], ["Se", 0.3439, 0.352, 0.0013], ["Se", 0.3451, 0.3534, 0.1175], ["W", 0.8439, 0.0196, 0.0602], ["Se", 0.5105, 0.6859, 0.0008], ["Se", 0.5106, 0.6855, 0.1168], ["W", 0.6781, 0.1863, 0.0602], ["Se", 0.3431, 0.8525, 0.0016], ["Se", 0.3444, 0.8524, 0.1181], ["W", 0.8437, 0.5192, 0.06], ["Se", 0.5109, 0.1851, 0.0016], ["Se", 0.5108, 0.1864, 0.1182], ["W", 0.01, 0.8527, 0.0601], ["Se", 0.6782, 0.5191, 0.0009], ["Se", 0.6769, 0.5197, 0.1179], ["W", 0.0104, 0.3526, 0.0603], ["Se", 0.6777, 0.0197, 0.0017], ["Se", 0.6765, 0.0185, 0.1183], ["O", 0.0214, 0.4589, 0.8872], ["O", 0.6537, 0.7896, 0.8607], ["Ba", 0.5351, 0.5717, 0.5165], ["B", 0.4534, 0.2843, 0.3789], ["O", 0.8679, 0.4723, 0.2776], ["B", 0.3281, 0.9524, 0.3145], ["O", 0.7536, 0.4344, 0.7823], ["O", 0.7989, 0.1909, 0.8967], ["O", 0.4922, 0.8987, 0.3794], ["O", 0.8449, 0.6695, 0.7925], ["B", 0.899, 0.7474, 0.5457], ["O", 0.6304, 0.2535, 0.7264], ["Ba", 0.6838, 0.1608, 0.33], ["O", 0.7861, 0.3328, 0.4112], ["B", 0.3953, 0.4647, 0.2336], ["O", 0.9454, 0.5974, 0.8515], ["O", 0.9908, 0.6909, 0.2402], ["B", 0.446, 0.1399, 0.8519], ["O", 0.4623, 0.5722, 0.8761], ["O", 0.1295, 0.385, 0.6101], ["O", 0.3814, 0.7905, 0.4499], ["B", 0.2986, 0.3114, 0.4382], ["B", 0.7796, 0.9026, 0.339], ["B", 0.0123, 0.4013, 0.6049], ["Ba", 0.6929, 0.0355, 0.8168], ["B", 0.2387, 0.1015, 0.3473], ["Ba", 0.7346, 0.7556, 0.7004], ["O", 0.0692, 0.9644, 0.8924], ["B", 0.0695, 0.0786, 0.6993], ["O", 0.4908, 0.4401, 0.2516], ["B", 0.3316, 0.6039, 0.7163], ["Ba", 0.0373, 0.4087, 0.3955], ["O", 0.4484, 0.757, 0.8399], ["B", 0.6224, 0.5491, 0.2678], ["O", 0.3406, 0.3367, 0.8863], ["O", 0.7839, 0.6125, 0.3847], ["O", 0.6556, 0.8842, 0.6328], ["O", 0.4228, 0.8788, 0.7146], ["B", 0.5158, 0.8344, 0.7203], ["O", 0.6488, 0.2833, 0.2539], ["O", 0.3752, 0.2198, 0.3412], ["O", 0.8064, 0.7775, 0.5494], ["B", 0.73, 0.3213, 0.7566], ["B", 0.0513, 0.8237, 0.2304], ["O", 0.4676, 0.6947, 0.713], ["O", 0.6313, 0.5483, 0.7581], ["O", 0.2277, 0.9926, 0.3156], ["O", 0.2002, 0.8242, 0.7386], ["B", 0.2894, 0.7866, 0.7211], ["O", 0.8906, 0.3396, 0.6212], ["O", 0.8722, 0.6716, 0.3106], ["O", 0.5313, 0.0675, 0.4999], ["O", 0.9681, 0.2314, 0.8107], ["O", 0.984, 0.8946, 0.2316], ["B", 0.3425, 0.4557, 0.8836], ["O", 0.4454, 0.2543, 0.8277], ["B", 0.9832, 0.5031, 0.8462], ["B", 0.017, 0.0161, 0.8612], ["B", 0.4981, 0.8824, 0.4263], ["O", 0.2489, 0.4591, 0.534], ["B", 0.7407, 0.4104, 0.2574], ["O", 0.4119, 0.3362, 0.4147], ["O", 0.5795, 0.2973, 0.382], ["Ba", 0.7614, 0.3068, 0.5356], ["O", 0.5245, 0.7631, 0.5604], ["O", 0.6302, 0.4433, 0.5703], ["B", 0.7224, 0.5847, 0.4294], ["B", 0.1934, 0.4036, 0.4894], ["O", 0.2418, 0.6504, 0.7158], ["O", 0.0504, 0.3648, 0.7397], ["O", 0.7331, 0.5311, 0.2441], ["B", 0.3751, 0.2509, 0.8679], ["B", 0.6251, 0.4727, 0.6128], ["B", 0.2693, 0.7029, 0.4215], ["O", 0.2282, 0.0466, 0.3952], ["O", 0.5778, 0.8228, 0.2156], ["O", 0.4208, 0.5907, 0.2214], ["O", 0.2878, 0.8264, 0.3334], ["O", 0.6149, 0.5078, 0.6536], ["O", 0.8106, 0.7383, 0.8968], ["O", 0.6857, 0.4552, 0.446], ["O", 0.5103, 0.0773, 0.8446], ["O", 0.2913, 0.4719, 0.7253], ["O", 0.0765, 0.7994, 0.8084], ["O", 0.1869, 0.8913, 0.2167], ["B", 0.5947, 0.8177, 0.3252], ["O", 0.8782, 0.9472, 0.8547], ["B", 0.7833, 0.8211, 0.8715], ["Ba", 0.7456, 0.1394, 0.6748], ["O", 0.9582, 0.1898, 0.3473], ["B", 0.3191, 0.7358, 0.8423], ["O", 0.1953, 0.151, 0.7015], ["B", 0.5493, 0.6986, 0.2316], ["O", 0.6329, 0.5347, 0.3182], ["O", 0.0986, 0.1311, 0.837], ["B", 0.1599, 0.521, 0.8865], ["Ba", 0.0559, 0.7922, 0.3788], ["O", 0.5854, 0.1519, 0.6093], ["B", 0.4633, 0.0723, 0.5984], ["O", 0.7498, 0.0856, 0.5126], ["B", 0.9596, 0.3355, 0.7799], ["O", 0.6163, 0.9543, 0.45], ["O", 0.9101, 0.9609, 0.3517], ["O", 0.1374, 0.1387, 0.3374], ["O", 0.714, 0.6776, 0.4539], ["O", 0.3406, 0.9938, 0.5898], ["O", 0.2697, 0.3519, 0.2265], ["O", 0.3009, 0.665, 0.3793], ["B", 0.1591, 0.4503, 0.5672], ["O", 0.2305, 0.6564, 0.876], ["O", 0.4642, 0.7622, 0.3151], ["O", 0.0674, 0.3485, 0.477], ["Ba", 0.3906, 0.1741, 0.2454], ["O", 0.6702, 0.7858, 0.3571], ["B", 0.0061, 0.1058, 0.3443], ["B", 0.1678, 0.0594, 0.4352], ["O", 0.3577, 0.1344, 0.89], ["B", 0.5925, 0.8276, 0.5957], ["B", 0.1731, 0.3825, 0.7488], ["O", 0.1947, 0.3138, 0.7852], ["O", 0.0032, 0.4627, 0.8043], ["Ba", 0.8459, 0.9478, 0.4748], ["O", 0.9927, 0.7218, 0.5411], ["O", 0.9421, 0.0068, 0.6981], ["B", 0.518, 0.7009, 0.8602], ["B", 0.8803, 0.6058, 0.269], ["O", 0.1892, 0.1874, 0.4472], ["B", 0.0823, 0.2239, 0.8111], ["B", 0.6285, 0.0383, 0.4908], ["Ba", 0.4434, 0.3165, 0.7303], ["B", 0.3836, 0.785, 0.3503], ["O", 0.301, 0.4211, 0.4591], ["B", 0.9534, 0.6852, 0.8167], ["O", 0.287, 0.7978, 0.8087], ["B", 0.7335, 0.5434, 0.7775], ["B", 0.1846, 0.8064, 0.7861], ["O", 0.1449, 0.6675, 0.4352], ["O", 0.6413, 0.9138, 0.7342], ["Ba", 0.2497, 0.8683, 0.512], ["O", 0.6417, 0.6797, 0.2549], ["O", 0.0614, 0.4884, 0.5638], ["O", 0.0872, 0.951, 0.4607], ["O", 0.22, 0.445, 0.8924], ["O", 0.4477, 0.0299, 0.2949], ["B", 0.6883, 0.362, 0.4139], ["O", 0.7095, 0.9397, 0.3065], ["B", 0.7559, 0.6049, 0.3378], ["O", 0.8194, 0.2711, 0.7649], ["H", 0.6611, 0.8913, 0.2294], ["H", 0.2233, 0.8313, 0.2176], ["H", 0.2079, 0.3732, 0.2109], ["H", 0.0398, 0.9889, 0.2245], ["H", 0.1678, 0.0134, 0.8937], ["H", 0.7369, 0.2124, 0.912], ["H", 0.9065, 0.7782, 0.9031], ["H", 0.8847, 0.2753, 0.8954]]}, "structure_after_r2scan": {"lattice_angstrom": [[11.424, 0.0, 0.0], [-5.712, 9.894, 0.0], [0.0, 0.0, 28.49]], "sites_fractional": [["W", 0.1738, 0.7382, 0.0577], ["Se", 0.8403, 0.4045, 0.9994], ["Se", 0.8412, 0.4049, 0.1167], ["W", 0.3409, 0.0712, 0.0579], ["Se", 0.0068, 0.7381, 0.9991], ["Se", 0.007, 0.7374, 0.1164], ["W", 0.1741, 0.2378, 0.0577], ["Se", 0.8413, 0.9056, 0.9995], ["Se", 0.8402, 0.9042, 0.1167], ["W", 0.341, 0.572, 0.0572], ["Se", 0.0075, 0.2376, 0.9991], ["Se", 0.0081, 0.2385, 0.1166], ["W", 0.5075, 0.9044, 0.0576], ["Se", 0.1736, 0.5716, 0.999], ["Se", 0.1746, 0.5716, 0.1162], ["W", 0.5084, 0.4051, 0.0579], ["Se", 0.1744, 0.0711, 0.9993], ["Se", 0.1742, 0.0715, 0.1167], ["W", 0.6738, 0.7377, 0.0577], ["Se", 0.3414, 0.4044, 0.9992], ["Se", 0.3412, 0.4059, 0.1156], ["W", 0.841, 0.0716, 0.0581], ["Se", 0.5081, 0.7384, 0.9985], ["Se", 0.5065, 0.7373, 0.116], ["W", 0.6741, 0.2376, 0.0582], ["Se", 0.3407, 0.905, 0.999], ["Se", 0.3415, 0.9042, 0.1163], ["W", 0.8403, 0.5713, 0.0579], ["Se", 0.5077, 0.2378, 0.9994], ["Se", 0.5075, 0.2382, 0.1167], ["W", 0.0075, 0.9046, 0.0581], ["Se", 0.674, 0.5711, 0.999], ["Se", 0.6742, 0.5717, 0.1168], ["W", 0.0075, 0.4046, 0.0577], ["Se", 0.6743, 0.0713, 0.9995], ["Se", 0.6736, 0.0703, 0.1168], ["O", 0.0352, 0.4669, 0.8822], ["O", 0.6585, 0.8037, 0.8544], ["Ba", 0.537, 0.6274, 0.5049], ["B", 0.4512, 0.2542, 0.3801], ["O", 0.8823, 0.426, 0.2812], ["B", 0.321, 0.9167, 0.324], ["O", 0.7614, 0.4467, 0.7789], ["O", 0.803, 0.2099, 0.8906], ["O", 0.4866, 0.8693, 0.3939], ["O", 0.8415, 0.6766, 0.7948], ["B", 0.8751, 0.757, 0.5445], ["O", 0.6399, 0.2746, 0.7196], ["Ba", 0.6793, 0.114, 0.335], ["O", 0.7852, 0.2962, 0.4073], ["B", 0.4211, 0.4385, 0.2342], ["O", 0.9604, 0.6103, 0.8488], ["O", 0.0097, 0.6494, 0.2458], ["B", 0.4261, 0.129, 0.8394], ["O", 0.471, 0.5842, 0.8707], ["O", 0.0911, 0.3706, 0.6021], ["O", 0.3763, 0.7488, 0.4632], ["B", 0.3136, 0.2881, 0.4439], ["B", 0.7711, 0.8533, 0.3534], ["B", 0.9908, 0.4104, 0.5942], ["Ba", 0.689, 0.0478, 0.8125], ["B", 0.236, 0.067, 0.355], ["Ba", 0.738, 0.7684, 0.6956], ["O", 0.0729, 0.9689, 0.8849], ["B", 0.0585, 0.109, 0.6915], ["O", 0.5121, 0.4084, 0.2529], ["B", 0.3378, 0.6142, 0.7087], ["Ba", 0.0386, 0.3849, 0.3945], ["O", 0.453, 0.758, 0.8278], ["B", 0.6434, 0.5138, 0.2705], ["O", 0.3622, 0.3496, 0.8824], ["O", 0.7905, 0.5744, 0.3894], ["O", 0.6444, 0.8913, 0.6327], ["O", 0.4294, 0.889, 0.7065], ["B", 0.5219, 0.8461, 0.7158], ["O", 0.6563, 0.2426, 0.259], ["O", 0.3663, 0.1895, 0.3435], ["O", 0.7989, 0.809, 0.5426], ["B", 0.7365, 0.3362, 0.7512], ["B", 0.0592, 0.7804, 0.2343], ["O", 0.4743, 0.7054, 0.7114], ["O", 0.6386, 0.5579, 0.7524], ["O", 0.2202, 0.956, 0.3238], ["O", 0.2034, 0.8267, 0.7275], ["B", 0.2952, 0.7945, 0.7088], ["O", 0.8672, 0.3586, 0.6084], ["O", 0.8903, 0.6237, 0.3169], ["O", 0.5105, 0.0333, 0.5054], ["O", 0.9699, 0.24, 0.8059], ["O", 0.981, 0.8399, 0.233], ["B", 0.3555, 0.4646, 0.8798], ["O", 0.4356, 0.2516, 0.8183], ["B", 0.9947, 0.5133, 0.8426], ["B", 0.0216, 0.0266, 0.8559], ["B", 0.4921, 0.8489, 0.4405], ["O", 0.2394, 0.4512, 0.5319], ["B", 0.7539, 0.368, 0.2617], ["O", 0.4176, 0.3157, 0.4149], ["O", 0.5733, 0.2579, 0.3823], ["Ba", 0.6968, 0.2922, 0.5356], ["O", 0.4778, 0.757, 0.569], ["O", 0.5806, 0.4592, 0.5635], ["B", 0.7292, 0.5449, 0.4345], ["B", 0.1953, 0.3746, 0.4902], ["O", 0.2499, 0.6599, 0.6993], ["O", 0.0536, 0.3746, 0.7348], ["O", 0.7526, 0.4921, 0.2484], ["B", 0.3784, 0.2545, 0.8612], ["B", 0.5813, 0.4907, 0.606], ["B", 0.2644, 0.6657, 0.4334], ["O", 0.2453, 0.0226, 0.4032], ["O", 0.6123, 0.7988, 0.2215], ["O", 0.4525, 0.5664, 0.2216], ["O", 0.2837, 0.7952, 0.3462], ["O", 0.5818, 0.5255, 0.648], ["O", 0.8124, 0.757, 0.8957], ["O", 0.6839, 0.4096, 0.4475], ["O", 0.4731, 0.0529, 0.827], ["O", 0.2948, 0.4825, 0.7202], ["O", 0.0768, 0.7962, 0.7961], ["O", 0.1953, 0.8584, 0.2218], ["B", 0.5898, 0.7792, 0.3376], ["O", 0.8832, 0.9599, 0.8489], ["B", 0.7874, 0.8355, 0.8672], ["Ba", 0.7565, 0.1552, 0.6691], ["O", 0.9433, 0.1372, 0.3667], ["B", 0.3205, 0.7276, 0.8317], ["O", 0.184, 0.1815, 0.6958], ["B", 0.5805, 0.6713, 0.2344], ["O", 0.6487, 0.4972, 0.3211], ["O", 0.1045, 0.1459, 0.8337], ["B", 0.1731, 0.5269, 0.8822], ["Ba", 0.0534, 0.7663, 0.3915], ["O", 0.559, 0.1435, 0.6126], ["B", 0.4429, 0.0401, 0.6078], ["O", 0.7425, 0.0914, 0.5191], ["B", 0.9624, 0.3447, 0.7751], ["O", 0.6097, 0.9142, 0.4661], ["O", 0.9017, 0.9103, 0.3664], ["O", 0.1258, 0.0951, 0.3506], ["O", 0.7314, 0.6388, 0.4611], ["O", 0.3267, 0.9391, 0.604], ["O", 0.2931, 0.3284, 0.228], ["O", 0.2994, 0.6327, 0.3909], ["B", 0.1438, 0.4463, 0.5617], ["O", 0.2472, 0.6615, 0.8705], ["O", 0.4616, 0.7363, 0.3273], ["O", 0.0692, 0.2999, 0.4764], ["Ba", 0.3957, 0.1397, 0.2508], ["O", 0.6556, 0.7425, 0.3719], ["B", 0.9949, 0.0568, 0.3598], ["B", 0.1924, 0.0348, 0.4452], ["O", 0.3541, 0.1327, 0.8812], ["B", 0.5615, 0.8269, 0.6003], ["B", 0.1771, 0.3942, 0.7442], ["O", 0.1991, 0.3303, 0.7823], ["O", 0.006, 0.4709, 0.7999], ["Ba", 0.8956, 0.0187, 0.4811], ["O", 0.955, 0.7128, 0.5492], ["O", 0.9311, 0.0359, 0.6886], ["B", 0.5242, 0.7098, 0.8523], ["B", 0.8986, 0.562, 0.274], ["O", 0.2181, 0.163, 0.4595], ["B", 0.0866, 0.2373, 0.8075], ["B", 0.6174, 0.0169, 0.5002], ["Ba", 0.4443, 0.3291, 0.7227], ["B", 0.3804, 0.7561, 0.363], ["O", 0.309, 0.3968, 0.4631], ["B", 0.9578, 0.6908, 0.8133], ["O", 0.2693, 0.7603, 0.7947], ["B", 0.7375, 0.5539, 0.775], ["B", 0.1813, 0.7944, 0.7741], ["O", 0.1392, 0.6285, 0.4462], ["O", 0.6461, 0.927, 0.7311], ["Ba", 0.2194, 0.8078, 0.5268], ["O", 0.6676, 0.6468, 0.2588], ["O", 0.0646, 0.5072, 0.5563], ["O", 0.1106, 0.9264, 0.4705], ["O", 0.2314, 0.4494, 0.8901], ["O", 0.4395, 0.9911, 0.3031], ["B", 0.6855, 0.3227, 0.4126], ["O", 0.7102, 0.8927, 0.3181], ["B", 0.7703, 0.5621, 0.3421], ["O", 0.8227, 0.2816, 0.7595], ["H", 0.6974, 0.8625, 0.2356], ["H", 0.2399, 0.806, 0.2249], ["H", 0.2315, 0.3517, 0.2135], ["H", 0.0297, 0.9322, 0.2225], ["H", 0.1719, 0.0186, 0.8869], ["H", 0.7628, 0.2351, 0.9155], ["H", 0.9082, 0.7979, 0.9026], ["H", 0.8959, 0.2841, 0.8887]]}, "definitions": "The barrier for holes is the channel's valence edge less the insulator's, and that for electrons is the insulator's conduction edge less the channel's. By our own rule, the glass's valence edge passes over one filled level for every 20 anions, which in oxides usually puts it 0.2 to 0.7 eV under the highest, and with nitrogen can put it further. Its conduction edge passes over up to as many empty levels that are spread over fewer than ten atoms.", "run_times": ["r²SCAN and HSE06 on the channel in our DFT code, 2 runs (3 to 12 atoms): 24 to 45 s each on 16 vCPUs (AMD EPYC, Intel Xeon).", "melt, quench and vibrations of the glass with PET-MAD, 6 runs (120 atoms): 1,248 to 2,331 s each on 4 vCPUs (AMD EPYC, Intel Xeon).", "r²SCAN relaxation of the glass in our DFT code, 6 runs (120 atoms): 449 to 1,392 s each on 16 vCPUs (AMD EPYC, Intel Xeon).", "levels of the glass in our DFT code, once with HSE06 and twice with dielectric-dependent PBE0, 6 runs (120 atoms): 232 to 1,377 s each on 16 vCPUs (AMD EPYC, Intel Xeon).", "melt and quench of the film with PET-MAD, 16 runs (156 atoms): 1,257 to 3,129 s each on 4 vCPUs (AMD EPYC, Intel Xeon).", "relaxation of the sheet on the film with PET-MAD and D3, 16 runs (192 atoms): 306 to 1,503 s each on 4 vCPUs (AMD EPYC, Intel Xeon).", "r²SCAN+rVV10 relaxation of the stack in our DFT code, 16 runs (192 atoms): 70 to 248 s each on 16 vCPUs (AMD EPYC, Intel Xeon)."]}